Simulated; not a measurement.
{"formula": "FeGeSbO6", "space_group": "P-31c", "property": "infrared spectrum", "method": {"name": "r²SCAN+U (U = 2.5 eV on Fe), from the harmonic vibrations at Γ and the Born charges, with those charges from Berry phases, and with the electronic permittivity in HSE06", "program": "dft", "known_error": "In our tests of r²SCAN on 200 measured infrared and Raman lines of 41 crystals, half of the frequencies were within 1.6% and nine in ten within 7%, soft ones worst, but no intensity was compared with a measurement; none of those tests was on a magnet."}, "notes": ["In our tests HSE06's electronic permittivity was 5% below the measured one in MnO, and 7 to 25% below PBEsol+U's in four oxides.", "By symmetry, the optical modes are 3A1g + 8Eg, seen in Raman spectra alone; 5A2u + 9Eu, seen in infrared spectra alone; and 4A1u + 5A2g, seen in neither.", "Only a few kinds of bond are examined in naming a mode's motion, so it may also stretch others.", "The lines are at their harmonic, transverse frequencies. Stability away from Γ wasn't calculated. Intensities are areas, averaged over directions and for a mole of the formula as it's written. A relative one has the largest as 100, and is null where symmetry forbids the line. Brackets give the direction of the field that is absorbed. Only the main shares of the kinetic energy are given.", "The values leave out spin–orbit coupling.", "The remaining notes are on the crystal's structure and ground state.", "In our tests on oxides, the gap in r²SCAN with a U missed measured ones by 0.5 eV on average, and was about as often too wide as too narrow.", "r²SCAN+U can choose the wrong magnetic order, or give one to a crystal that really has none."], "caution": "The crystal's structure or ground state is in some doubt; see the notes after the results.", "structure": {"cell": {"a": 4.989, "c": 8.764}, "sites": [["Fe", "2b", 0, 0, 0], ["Ge", "2c", "1/3", "2/3", 0.25], ["Sb", "2d", "2/3", "1/3", 0.25], ["O", "12i", 0.013, 0.3519, 0.1309]], "relaxed_in": "r²SCAN+U (U = 2.5 eV on Fe)", "starting_structure": "a calculated one from the Alexandria database"}, "values": {"infrared_active_lines": 14, "strongest_line_cm-1": 514, "its_intensity_km_per_mol": 2592, "total_intensity_km_per_mol": 8305, "highest_polar_longitudinal_frequency_cm-1": 744, "lines": [{"frequency_cm-1": 117, "symmetry": "Eg", "relative_intensity": null, "raman_active": true, "kinetic_energy": "Sb 47%, Ge 27%, O 26%"}, {"frequency_cm-1": 134, "symmetry": "A2g", "relative_intensity": null, "raman_active": false, "kinetic_energy": "Sb 72%, Ge 22%"}, {"frequency_cm-1": 159, "symmetry": "A2u (∥ c)", "relative_intensity": 0, "raman_active": false, "kinetic_energy": "Ge 49%, Sb 45%"}, {"frequency_cm-1": 182, "symmetry": "A2g", "relative_intensity": null, "raman_active": false, "kinetic_energy": "Ge 60%, O 25%"}, {"frequency_cm-1": 188, "symmetry": "Eu (⊥ c)", "relative_intensity": 0, "raman_active": false, "kinetic_energy": "Fe 90%"}, {"frequency_cm-1": 212, "symmetry": "A2u (∥ c)", "relative_intensity": 30, "raman_active": false, "kinetic_energy": "Fe 73%, O 26%"}, {"frequency_cm-1": 221, "symmetry": "Eu (⊥ c)", "relative_intensity": 27, "raman_active": false, "kinetic_energy": "Fe 83%"}, {"frequency_cm-1": 254, "symmetry": "Eu (⊥ c)", "relative_intensity": 2, "raman_active": false, "kinetic_energy": "O 90%"}, {"frequency_cm-1": 275, "symmetry": "A1u", "relative_intensity": null, "raman_active": false, "kinetic_energy": "Fe 95%"}, {"frequency_cm-1": 308, "symmetry": "Eg", "relative_intensity": null, "raman_active": true, "kinetic_energy": "O 59%, Ge 22%, Sb 18%"}, {"frequency_cm-1": 337, "symmetry": "A2u (∥ c)", "relative_intensity": 0, "raman_active": false, "kinetic_energy": "O 77%"}, {"frequency_cm-1": 339, "symmetry": "Eu (⊥ c)", "relative_intensity": 70, "raman_active": false, "kinetic_energy": "O 79%, Sb 17%"}, {"frequency_cm-1": 358, "symmetry": "Eu (⊥ c)", "relative_intensity": 6, "raman_active": false, "kinetic_energy": "Ge 58%, Sb 23%"}, {"frequency_cm-1": 366, "symmetry": "Eg", "relative_intensity": null, "raman_active": true, "kinetic_energy": "O 46%, Ge 32%, Sb 22%"}, {"frequency_cm-1": 374, "symmetry": "Eg", "relative_intensity": null, "raman_active": true, "kinetic_energy": "O 82%"}, {"frequency_cm-1": 391, "symmetry": "A2g", "relative_intensity": null, "raman_active": false, "kinetic_energy": "O 93%"}, {"frequency_cm-1": 409, "symmetry": "A1u", "relative_intensity": null, "raman_active": false, "kinetic_energy": "O 99%"}, {"frequency_cm-1": 456, "symmetry": "A1g", "relative_intensity": null, "raman_active": true, "kinetic_energy": "O 100%"}, {"frequency_cm-1": 459, "symmetry": "Eg", "relative_intensity": null, "raman_active": true, "kinetic_energy": "O 98%", "motion": "stretches Ge–O"}, {"frequency_cm-1": 460, "symmetry": "Eu (⊥ c)", "relative_intensity": 10, "raman_active": false, "kinetic_energy": "O 98%", "motion": "stretches Ge–O"}, {"frequency_cm-1": 488, "symmetry": "A2u (∥ c)", "relative_intensity": 63, "raman_active": false, "kinetic_energy": "O 70%, Ge 18%", "motion": "stretches Ge–O"}, {"frequency_cm-1": 514, "symmetry": "Eu (⊥ c)", "relative_intensity": 100, "raman_active": false, "kinetic_energy": "O 89%", "motion": "stretches Ge–O and Sb–O"}, {"frequency_cm-1": 543, "symmetry": "Eg", "relative_intensity": null, "raman_active": true, "kinetic_energy": "O 96%", "motion": "stretches Sb–O"}, {"frequency_cm-1": 565, "symmetry": "A2g", "relative_intensity": null, "raman_active": false, "kinetic_energy": "O 94%", "motion": "stretches Ge–O"}, {"frequency_cm-1": 568, "symmetry": "Eg", "relative_intensity": null, "raman_active": true, "kinetic_energy": "O 96%"}, {"frequency_cm-1": 580, "symmetry": "Eu (⊥ c)", "relative_intensity": 0, "raman_active": false, "kinetic_energy": "O 99%", "motion": "stretches Sb–O"}, {"frequency_cm-1": 609, "symmetry": "A2u (∥ c)", "relative_intensity": 7, "raman_active": false, "kinetic_energy": "O 94%", "motion": "stretches Sb–O"}, {"frequency_cm-1": 637, "symmetry": "A1g", "relative_intensity": null, "raman_active": true, "kinetic_energy": "O 100%", "motion": "stretches Ge–O"}, {"frequency_cm-1": 654, "symmetry": "A1u", "relative_intensity": null, "raman_active": false, "kinetic_energy": "O 99%", "motion": "stretches Ge–O"}, {"frequency_cm-1": 659, "symmetry": "Eg", "relative_intensity": null, "raman_active": true, "kinetic_energy": "O 96%", "motion": "stretches Sb–O"}, {"frequency_cm-1": 684, "symmetry": "Eu (⊥ c)", "relative_intensity": 5, "raman_active": false, "kinetic_energy": "O 97%", "motion": "stretches Sb–O"}, {"frequency_cm-1": 692, "symmetry": "A1u", "relative_intensity": null, "raman_active": false, "kinetic_energy": "O 97%", "motion": "stretches Sb–O"}, {"frequency_cm-1": 703, "symmetry": "A1g", "relative_intensity": null, "raman_active": true, "kinetic_energy": "O 100%", "motion": "stretches Sb–O"}, {"frequency_cm-1": 726, "symmetry": "A2g", "relative_intensity": null, "raman_active": false, "kinetic_energy": "O 82%", "motion": "stretches Sb–O"}]}, "ground_state": {"method": "r²SCAN+U", "program": "dft", "energy_above_hull_meV_per_atom": 72, "magnetic_order": "antiferromagnetic"}, "notes_on_the_results": {"notes": ["The Born charges, as means over directions and each element's atoms, are 4.20 for Fe, 4.23 for Ge, 4.90 for Sb and −2.22 for O. A line's dipole needn't follow from the mean Born charges, since their principal values run from −3.17 to −1.30 for O.", "The remaining notes are on the crystal's structure and ground state.", "Another structure of this formula, one built by analogy with a form of CrGeSbO₆, in space group P4_2nm, lies 63 meV per atom below the crystal."]}, "run_times": {"this_property": ["r²SCAN+U finite-difference Γ-point phonons with their ground state (18 atoms, 75 k-points, spin-polarised): 3.4 min on 16 vCPUs (Intel Xeon).", "r²SCAN+U single point with Berry-phase polarisation, 10 runs (18 atoms, 144 k-points, spin-polarised): 10 to 51 s each on 16 vCPUs (Intel Xeon), summing to 6.3 min.", "HSE06 single point (18 atoms, 32 k-points, spin-polarised): 34 s on 16 vCPUs (Intel Xeon).", "HSE06 DFPT permittivity and Born charges with their ground state (18 atoms, 32 k-points, further k-points of its own for the field's response, spin-polarised): 4.8 min on 32 vCPUs (Intel Xeon).", "Together these used 5.3 vCPU-hours."]}}